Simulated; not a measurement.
{"material": "amorphous SiO₂/largely crystalline HfO₂ with an oxide layer of 75% P and 25% Sr", "family": "dipole layers between amorphous silica and largely crystalline hafnia", "design": {"dopant": "Sr", "codopant": "P", "share": 75}, "added_cations_1e14_per_cm2": {"P": 5.44, "Sr": 1.81}, "method": "Learned potentials made this structure. NEP89 quenched the two films, and PET-MAD relaxed them, and then, with every mass set to 25 u, melted the middle of the stack at 5000 K, held it at 3200 K for 4.5 ps, cooled it to 1400 K in 9 ps and then to 100 K, and relaxed it. r²SCAN at 500 eV (PAW, Γ point, dipole correction) then relaxed it for up to 12 steps, towards 0.12 eV/Å. Atoms tagged 0 stayed where the potentials put them, and those tagged 2 moved as one body. The undoped stacks' and crystalline oxides' values were calculated beforehand in the DFT code, with the same PAW files. A threshold shift is the vacuum step of a blank, which is the same stack with a layer of HfO₂, less this stack's. In trials with P alone, no chain of bonds joined the silica to the hafnia in 3 of 16 cells. The shift of such a cell is that of two separate faces with the oxide between them, and not of a bonded gate stack.", "check_against_measurements": "This method missed its check: for six elements, differences between mean shifts were 0.32 V off, where 0.25 was allowed and predicting no change gives 0.44. That supports a large change's direction, and not its size. The other quantities are unchecked. No measured shift was compared for P. Measured with Sr alone, in other stacks: the most negative of five caps of unknown dose (Kirsch et al., Applied Physics Letters, 2008), whose shifts were 0.25 to 0.6 V in size (Sivasubramani et al., VLSI Symposium 2007).", "limits": "There is no silicon channel, gate metal or fixed charge, and the layer was put at the interface by hand. The potentials have no explicit long-range electrostatics. PET-MAD's energies favour large dipoles more than r²SCAN's do, so it probably exaggerates differences between layers. The slab's free faces can set its gap. The melt's height is fixed by an assumed volume for each oxide, which the added thickness mostly repeats.", "note": "This is one small glass. Its step scatters from glass to glass by 0.6 to 1.2 V, depending on the layer, so only the mean of many is a prediction. A state's shares are as the DFT code divides it among the atoms, and another division would give other shares.", "zero_of_the_shifts": "The blank only adds HfO₂ to HfO₂, which should shift nothing, yet its vacuum step lies 0.26 ± 0.05 V from that of the stack with no layer, for an unknown cause. So the zero of these shifts is unsure by about that much, and those from the blank were mostly more negative than the measured ones.", "threshold_shift_of_all_cells_V": {"mean": -0.526, "standard_error": 0.096, "cells": 126, "mean_from_the_stack_with_no_layer": -0.262}, "r2SCAN": {"vacuum_step_hafnia_less_silica_eV": -1.455, "slab_gap_eV": 3.903, "highest_filled_state_shares": {"O": 0.45, "Si": 0.04, "Hf": 0.0, "Sr": 0.0, "P": 0.51}, "lowest_empty_state_shares": {"O": 0.37, "Si": 0.0, "Hf": 0.63, "Sr": 0.0, "P": 0.0}, "threshold_shift_V": 0.365, "largest_force_left_eV_per_angstrom": 1.834, "dopants": {"P": {"effective_coordination_number": 3.63, "oxygen_bond_angstrom": 1.55, "share_of_its_oxygens_on_Si": 0.19, "share_of_its_oxygens_on_Hf": 0.43}, "Sr": {"effective_coordination_number": 6.55, "oxygen_bond_angstrom": 2.576, "share_of_its_oxygens_on_Si": 0.0, "share_of_its_oxygens_on_Hf": 0.58}}, "Si_O_Si_bridges": 46, "oxygens_on_one_Si": 4, "O_O_bonds": 1}, "structure_from_the_learned_potentials": {"cell_angstrom": [10.5, 10.5, 30.0], "elements": "O O O Si O O Si Si O O O O O O Si O O Si Si O O O Si O O Si Si Si Si O O O Si Si O O O O O O O O O Si O Si O O O O O O Si Si Si O Si O Si O Si O O Si O Si Si O O O O O O O Hf Hf O O O Hf O O O Hf O Hf Hf O O O O Hf O Hf O O Hf O Hf O Hf O O Hf O Hf O O O O O O Hf O O O O Hf Hf Hf O O O O O Hf O Hf O O O Hf Hf Hf O O Hf O Hf O O O O O Sr O P O P Sr P P O O O O O O O O P O O O O O O O P", "tags": "0101010001001100011110011111000000101000011100110011001110000000111100112121111221111222211111112111122221221222211122112221111212112112212211211111111111111111111111111", "positions_angstrom": [[1.491, 1.993, 8.69], [3.924, 2.01, 9.82], [9.067, 2.102, 5.184], [4.749, 8.987, 11.48], [9.126, 8.83, 7.342], [2.54, 5.752, 12.068], [10.117, 4.784, 8.066], [3.852, 3.66, 6.353], [1.049, 8.034, 7.408], [5.034, 8.249, 10.069], [8.272, 7.332, 5.341], [5.706, 0.946, 7.911], [7.374, 2.198, 9.539], [0.382, 10.1, 9.021], [5.2, 6.271, 6.968], [8.322, 10.027, 5.146], [3.523, 3.583, 7.913], [0.692, 1.026, 9.745], [1.793, 4.334, 11.813], [0.237, 4.648, 12.045], [8.855, 8.981, 11.624], [2.605, 4.09, 5.441], [10.39, 8.672, 8.344], [1.587, 0.996, 11.108], [8.941, 6.364, 11.468], [8.389, 2.156, 10.806], [7.572, 9.94, 11.312], [9.433, 4.856, 11.162], [1.323, 4.971, 5.815], [8.034, 4.657, 5.538], [4.728, 7.453, 5.962], [4.507, 6.543, 8.415], [7.152, 0.854, 8.662], [3.943, 8.838, 6.258], [2.518, 7.475, 9.918], [4.949, 4.838, 6.263], [2.221, 3.939, 10.288], [9.481, 3.463, 7.362], [6.614, 1.457, 5.465], [8.233, 0.871, 7.443], [0.058, 4.29, 5.076], [7.95, 0.952, 11.828], [3.983, 1.839, 12.297], [3.849, 7.841, 9.058], [1.112, 4.947, 7.443], [1.286, 8.006, 5.796], [9.831, 1.757, 10.195], [9.95, 4.746, 9.628], [4.82, 10.1, 5.831], [6.773, 6.34, 7.229], [8.396, 3.645, 11.447], [9.996, 7.732, 9.572], [9.26, 3.594, 5.744], [5.319, 1.043, 6.321], [2.762, 2.914, 9.158], [0.781, 7.747, 11.856], [2.371, 1.536, 12.436], [9.29, 6.03, 7.426], [9.034, 8.709, 5.717], [0.013, 8.662, 5.068], [8.076, 6.075, 6.345], [2.578, 8.879, 5.407], [1.52, 6.485, 5.318], [8.101, 0.973, 5.82], [7.35, 10.089, 9.678], [2.333, 7.28, 11.543], [9.783, 7.731, 11.175], [7.092, 8.246, 15.361], [3.565, 8.89, 7.836], [4.25, 2.17, 5.925], [4.048, 10.363, 10.974], [6.244, 9.328, 12.049], [6.913, 5.426, 24.226], [10.13, 3.9, 20.002], [4.201, 5.663, 24.326], [1.624, 7.373, 19.633], [2.86, 9.027, 19.432], [2.903, 6.166, 18.669], [0.013, 6.098, 18.746], [4.318, 1.76, 24.365], [8.225, 0.311, 24.368], [3.396, 0.913, 15.514], [7.903, 4.025, 21.332], [9.519, 9.014, 20.56], [4.081, 9.416, 14.378], [6.983, 7.353, 23.54], [1.419, 3.619, 22.757], [5.28, 7.376, 24.759], [10.499, 3.543, 24.345], [0.701, 10.059, 21.041], [1.906, 1.671, 17.81], [1.494, 3.07, 19.361], [5.264, 6.864, 16.453], [1.39, 0.108, 19.115], [8.335, 1.31, 21.953], [5.404, 5.428, 18.884], [9.576, 9.133, 24.161], [2.627, 6.765, 21.314], [4.051, 5.286, 20.519], [5.265, 7.149, 20.62], [8.681, 2.362, 20.166], [8.042, 8.111, 24.932], [8.328, 6.236, 22.395], [9.191, 5.163, 23.92], [5.708, 2.01, 22.932], [3.524, 2.285, 16.94], [2.732, 2.17, 23.284], [4.912, 5.45, 22.511], [0.306, 8.737, 18.895], [2.347, 5.076, 23.763], [2.996, 0.052, 24.525], [8.5, 9.067, 22.451], [6.403, 3.932, 22.778], [5.038, 3.614, 21.046], [3.345, 9.52, 22.21], [2.272, 4.136, 20.948], [10.274, 6.823, 24.406], [4.191, 8.99, 23.995], [6.509, 7.13, 19.025], [4.571, 9.072, 20.572], [4.648, 3.71, 24.84], [5.509, 0.071, 24.486], [8.036, 3.35, 23.824], [4.884, 1.274, 17.912], [0.092, 7.261, 21.085], [9.207, 5.598, 20.62], [5.567, 0.266, 20.919], [9.403, 1.855, 23.702], [8.213, 7.482, 19.981], [0.224, 0.405, 24.313], [3.766, 4.007, 15.994], [4.938, 1.954, 19.849], [6.845, 0.17, 22.86], [4.163, 5.314, 17.345], [3.658, 3.574, 18.693], [2.894, 7.403, 24.221], [1.705, 0.274, 22.792], [8.66, 10.46, 19.353], [1.311, 6.88, 23.014], [5.816, 8.824, 22.592], [0.398, 1.932, 22.298], [0.038, 5.138, 22.353], [0.853, 8.849, 23.128], [6.824, 2.285, 19.626], [10.047, 8.653, 16.147], [2.802, 1.333, 20.201], [2.842, 10.171, 14.749], [7.615, 6.48, 16.976], [0.212, 5.37, 17.383], [5.64, 9.887, 16.47], [6.612, 6.844, 15.604], [8.929, 0.532, 17.864], [8.042, 10.298, 16.877], [0.181, 1.606, 19.703], [3.559, 8.128, 12.192], [6.787, 4.077, 16.867], [7.941, 5.145, 18.928], [9.326, 4.645, 16.933], [1.167, 4.212, 17.58], [1.755, 9.433, 15.48], [7.854, 4.911, 17.423], [1.94, 3.058, 12.806], [2.084, 0.376, 13.51], [6.73, 5.809, 14.581], [0.549, 6.384, 16.341], [10.378, 0.172, 17.472], [5.67, 8.853, 18.74], [8.74, 2.026, 18.009], [4.757, 1.328, 10.996]]}, "structure_after_r2SCAN": {"cell_angstrom": [10.5, 10.5, 30.0], "elements": "O O O Si O O Si Si O O O O O O Si O O Si Si O O O Si O O Si Si Si Si O O O Si Si O O O O O O O O O Si O Si O O O O O O Si Si Si O Si O Si O Si O O Si O Si Si O O O O O O O Hf Hf O O O Hf O O O Hf O Hf Hf O O O O Hf O Hf O O Hf O Hf O Hf O O Hf O Hf O O O O O O Hf O O O O Hf Hf Hf O O O O O Hf O Hf O O O Hf Hf Hf O O Hf O Hf O O O O O Sr O P O P Sr P P O O O O O O O O P O O O O O O O P", "tags": "0101010001001100011110011111000000101000011100110011001110000000111100112121111221111222211111112111122221221222211122112221111212112112212211211111111111111111111111111", "positions_angstrom": [[1.491, 1.993, 8.69], [3.816, 2.208, 9.995], [9.067, 2.102, 5.184], [4.72, 9.069, 11.387], [9.126, 8.83, 7.342], [2.57, 5.89, 12.028], [10.117, 4.784, 8.066], [3.852, 3.66, 6.353], [1.049, 8.034, 7.408], [5.035, 8.163, 10.098], [8.272, 7.332, 5.341], [5.706, 0.946, 7.911], [7.354, 2.191, 9.56], [0.383, 10.105, 9.031], [5.2, 6.271, 6.968], [8.322, 10.027, 5.146], [3.523, 3.583, 7.913], [0.683, 1.027, 9.756], [1.827, 4.485, 11.706], [0.274, 4.71, 12.006], [8.791, 8.974, 11.636], [2.605, 4.09, 5.441], [10.39, 8.672, 8.344], [1.491, 0.955, 11.208], [8.921, 6.369, 11.47], [8.395, 2.175, 10.802], [7.55, 9.977, 11.328], [9.43, 4.87, 11.166], [1.323, 4.971, 5.815], [8.034, 4.657, 5.538], [4.728, 7.453, 5.962], [4.507, 6.543, 8.415], [7.152, 0.854, 8.662], [3.943, 8.838, 6.258], [2.502, 7.569, 9.922], [4.949, 4.838, 6.263], [2.13, 4.134, 10.147], [9.481, 3.463, 7.362], [6.614, 1.457, 5.465], [8.233, 0.871, 7.443], [0.058, 4.29, 5.076], [8.014, 0.968, 11.84], [3.896, 1.495, 12.394], [3.846, 7.839, 9.052], [1.112, 4.947, 7.443], [1.286, 8.006, 5.796], [9.83, 1.805, 10.154], [9.888, 4.742, 9.622], [4.82, 10.1, 5.831], [6.773, 6.34, 7.229], [8.419, 3.641, 11.497], [9.978, 7.749, 9.58], [9.26, 3.594, 5.744], [5.319, 1.043, 6.321], [2.707, 3.002, 9.154], [0.742, 7.825, 11.858], [2.273, 1.598, 12.481], [9.29, 6.03, 7.426], [9.034, 8.709, 5.717], [0.013, 8.662, 5.068], [8.076, 6.075, 6.345], [2.578, 8.879, 5.407], [1.52, 6.485, 5.318], [8.101, 0.973, 5.82], [7.33, 10.106, 9.693], [2.306, 7.424, 11.546], [9.743, 7.746, 11.18], [7.442, 9.836, 14.956], [3.565, 8.89, 7.836], [4.25, 2.17, 5.925], [4.099, 10.398, 10.654], [6.157, 9.478, 12.038], [7.121, 6.997, 23.737], [10.554, 5.564, 19.544], [4.409, 7.234, 23.837], [1.909, 8.994, 19.115], [3.09, 10.648, 18.91], [3.211, 7.776, 18.207], [0.308, 7.744, 18.186], [4.525, 3.331, 23.876], [8.433, 1.882, 23.879], [3.515, 2.166, 15.15], [8.327, 5.547, 20.878], [9.858, 10.557, 20.173], [3.682, 10.164, 15.04], [7.19, 8.924, 23.051], [1.627, 5.19, 22.268], [5.487, 8.947, 24.27], [10.706, 5.114, 23.856], [1.031, 11.672, 20.459], [2.166, 3.334, 17.194], [1.87, 4.712, 18.803], [5.743, 8.447, 16.216], [1.622, 1.682, 18.36], [8.537, 2.894, 21.524], [5.668, 6.959, 18.423], [9.783, 10.704, 23.672], [2.898, 8.389, 20.788], [4.345, 6.856, 20.048], [5.539, 8.706, 20.136], [9.3, 3.956, 19.975], [8.249, 9.682, 24.444], [8.536, 7.807, 21.906], [9.399, 6.734, 23.431], [5.916, 3.581, 22.444], [3.81, 3.828, 16.31], [2.939, 3.741, 22.795], [5.119, 7.021, 22.022], [0.455, 10.381, 18.377], [2.555, 6.647, 23.274], [3.204, 1.623, 24.036], [8.708, 10.638, 21.962], [6.611, 5.503, 22.289], [5.497, 5.132, 20.418], [3.557, 11.149, 21.72], [2.617, 5.673, 20.48], [10.482, 8.394, 23.917], [4.398, 10.561, 23.506], [6.728, 8.7, 18.541], [4.792, 10.639, 20.107], [4.856, 5.281, 24.351], [5.717, 1.642, 23.997], [8.244, 4.921, 23.335], [5.224, 2.932, 17.331], [0.373, 8.824, 20.58], [9.454, 7.206, 20.146], [5.784, 1.878, 20.388], [9.61, 3.426, 23.213], [8.482, 9.083, 19.461], [0.431, 1.976, 23.824], [4.124, 5.584, 15.459], [5.12, 3.512, 19.294], [7.053, 1.741, 22.371], [4.427, 6.862, 16.874], [3.937, 5.147, 18.104], [3.102, 8.974, 23.732], [1.912, 1.845, 22.303], [8.821, 12.12, 19.193], [1.518, 8.452, 22.525], [6.023, 10.395, 22.103], [0.503, 3.559, 21.686], [0.285, 6.738, 21.886], [1.06, 10.42, 22.64], [7.414, 3.775, 18.939], [9.929, 10.143, 15.987], [3.176, 2.984, 19.553], [2.708, 11.299, 15.191], [8.115, 8.018, 16.425], [0.509, 6.98, 16.85], [5.712, 11.284, 16.08], [6.983, 8.418, 15.192], [8.808, 2.029, 17.699], [7.917, 11.704, 16.833], [0.534, 3.273, 19.072], [3.48, 8.365, 12.21], [7.129, 5.668, 16.37], [8.213, 6.732, 18.449], [9.683, 6.069, 16.561], [1.581, 5.926, 17.033], [1.77, 11.176, 16.388], [8.211, 6.464, 16.947], [2.13, 3.206, 12.641], [1.776, 0.866, 13.872], [6.93, 7.422, 14.125], [0.663, 7.955, 15.729], [10.185, 2.049, 17.071], [5.882, 10.432, 18.331], [8.318, 3.604, 17.868], [4.703, 1.353, 10.998]]}, "run_times": ["melt and quench of 2 cells with the learned potential PET-MAD, 64 runs (169 atoms): 3,320 to 8,867 s each on 4 vCPUs (AMD EPYC).", "r²SCAN relaxation, 127 runs (169 atoms): 142 to 1,340 s each on 16 vCPUs (AMD EPYC, Intel Xeon).", "HSE06 single point, 4 runs (169 atoms): 420 to 1,516 s each on 16 vCPUs (AMD EPYC, Intel Xeon)."]}